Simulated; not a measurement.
{"formula": "Pd7SnSb2As2", "space_group": "I4/mmm", "property": "Mössbauer parameters", "of": {"nucleus": "121Sb"}, "method": {"name": "r²SCAN", "program": "dft", "known_error": "In our tests its isomer shifts missed 16 measured ones by 0.5 mm/s on average, and its quadrupole couplings missed 83 measured ones of various elements, three of them Sb's, by 10% in the median."}, "notes": ["The parameters are for atoms at rest. Velocities are for the γ ray of 37.13 keV. The coupling is eQVzz, for the ground level's tabulated quadrupole moment Q of −543 mb (Stone, IAEA, INDC(NDS)-0833, 2021).", "The isomer shift is against InSb, from the density at the nucleus by a straight line that is fitted to the measured shifts of 16 sites. In our tests that line put InSb itself at +0.47 mm/s, and not at zero. How well it ranks similar crystals hasn't been tested.", "Spin–orbit coupling is left out, which can move the gradients at and beside Sn and Sb. In our tests it moved some heavy elements' by next to nothing, and Bi's in Bi₂Se₃ by over half."], "caution": "Some of these results are doubtful; see the notes after them.", "values": {"sites": {"Sb": {"isomer_shift_mm_per_s": -1.69, "quadrupole_coupling_mm_per_s": 3.61, "Vzz_1e21_V_per_m2": -8.22, "asymmetry": 0, "Vzz_axis": "along c (towards a neighbouring Pd)"}}}, "structure": {"cell": {"a": 3.907, "c": 30.433}, "sites": [["Pd", "2a", 0, 0, 0], ["Pd", "4e", 0, 0, 0.1986], ["Pd", "8g", 0, 0.5, 0.0691], ["Sn", "2b", 0, 0, 0.5], ["Sb", "4e", 0, 0, 0.2863], ["As", "4e", 0, 0, 0.1178]], "relaxed_in": "r²SCAN", "starting_structure": "a calculated one from the Alexandria database"}, "ground_state": {"method": "r²SCAN", "program": "dft", "energy_above_hull_meV_per_atom": 53, "magnetic_order": "none"}, "notes_on_the_results": {"notes": ["At Sb, a coarser mesh of k-points changes the quadrupole coupling by 0.21 mm/s.", "By Löwdin's projections, Sb's valence shell holds 1.76 s and 3.18 p electrons, of which the p orbital along the axis of Vzz holds 1.08 electrons, and the two across it 1.05 each on average. These counts move charge from anions to cations, so they compare only between sites with like neighbours, and to about 0.03 electron. In our tests an imbalance of under 0.2 electron followed the gradient poorly. In a few test crystals an s electron was worth about −19 mm/s of shift, and a p electron +1."]}, "run_times": {"this_property": ["r²SCAN single point with electric field gradients (12 atoms, 1,024 k-points): 18 s on 16 vCPUs (Intel Xeon).", "r²SCAN single point with electric field gradients (12 atoms, 400 k-points): 13 s on 4 vCPUs (AMD EPYC).", "r²SCAN single point (12 atoms, 400 k-points): 35 s on 4 vCPUs (AMD EPYC).", "Together these used 8.0 vCPU-minutes."]}}